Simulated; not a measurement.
{"step": "BHOC(CF3)(CHC(CF3)(O))* → hfac* + BH*", "abbreviations": {"hfac": "hexafluoroacetylacetonate, C5HO2F6"}, "face": "Ir(100)", "about": "Part of a network of reactions for the thermal atomic layer deposition of Ir on itself. The slab was cut from the crystal at rev-vdW-DF2's lattice (a = 3.859 Å), and is 7.7 Å thick, with its lowest 60% of atoms held. In rev-vdW-DF2 its surface energy is 22% above that of the lowest face that was tried, (111). In rev-vdW-DF2's tests of this slab with Cl, CO and an adatom, a finer k-mesh than the energies' moved an energy of adsorption by up to 0.009 eV (0.5%), a wider cell (where the site was the same) by 0.02 eV (0.9%), and more held layers by 0.06 eV (3.3%), where the percentages are of those energies' mean size. This face is as it was cut. A real clean Ir(100) takes on a denser, nearly hexagonal top layer, which many adsorbates undo, and which wasn't calculated.", "method": "Plane-wave PAW DFT in our DFT code. rev-vdW-DF2 made the structures and vibrations, from starts that learned potentials proposed, and r²SCAN+rVV10, optB88-vdW and RPBE are single points on those structures. optB88-vdW is close kin to rev-vdW-DF2, so their agreement shows little, and RPBE has no dispersion, so it binds large fragments too weakly. A star marks what is adsorbed. Each fragment is alone in its cell on a clean face, where a film that grows is crowded and rough. Energies are electronic, with no zero-point energy unless they say so. The slab is Ir125, with its lowest 75 atoms held, in a cell of 1.86 nm² by 25 Å, with a dipole correction. Its k-mesh is 2×2 shifted for structures and 3×3 shifted for energies, which are extrapolated from a Gaussian smearing of 0.2 eV. Each energy had a search for lower electronic states. rev-vdW-DF2's also tested for a magnet, and the other methods have spin only where it found one. Wavenumbers are with the slab held still, so by the reduced mass the stretch of a bond to one of its atoms is too low, by up to about half where that atom is much the lighter. Reactants and products are each at their lowest found, and apart, from runs that aren't among those timed here. Atoms count as bonded within 1.22 times the sum of their covalent radii plus 0.1 Å, and hollows of different stacking aren't told apart.", "search": "The learned potential PET-MAD began 18 scans and 40 guesses with the bonds half made, and refined the lowest, which it also tried at 24 other places. Another learned potential climbed from 32 copies of the lowest tops. DFT tried 1 of the lowest paths, and a lower one may exist. Moves between sites and conformers are taken to be faster than the step. One calculator jumped between all these structures, which is the likely cause of any warning on its trajectory's energy.", "known_errors": ["Against 15 barriers of small molecules on Ru, Rh, Ir and NiAl, derived from measurements (three are those of functionals that match molecular beams, one of them RPBE), the mean absolute error was 0.41 eV (46% of the mean size) in rev-vdW-DF2, 0.50 (55%) in r²SCAN+rVV10, 0.35 (39%) in optB88-vdW and 0.16 (18%) in RPBE. On average rev-vdW-DF2 put the 7 from the gas 0.56 eV (77%) too low, the 5 splittings on the surface 0.29 eV (31%) too low and the 3 recombinations 0.28 eV (22%) too high. In rev-vdW-DF2, 29 differences between them of over 0.2 eV (0.87 on average) were 58% off, and 86% had the right sign. So rev-vdW-DF2 missed our pass mark (0.2 eV and 25%, with differences under 50% off and 85% right in sign). RPBE met it. Trends between faces are barely tested. No measured case had a halogen, a precursor or a large ligand, or was on Mo or a silicide.", "A random 162 steps were searched again on PET-MAD alone, about three times as hard and from another seed. In rev-vdW-DF2 its top was over 0.1 eV lower (about 14% of a typical barrier) in 24, and that much higher in 11. Only 10 of the lower ones were converged saddles that lead to the products, and those were at most 0.5 eV lower.", "As a test of the program alone, VASP made r²SCAN+rVV10 single points on the same structures for 1099 steps of smaller fragments without spin. Its barriers differed from our DFT code's by a mean 0.004 eV (0.6% of their mean size), and by at most 0.03."], "outcome": "The top is a saddle that was converged on DFT's forces, with a negative curvature along its mode. DFT relaxations from its two sides gave the structures before and after it. Those could stop at 0.05 eV/Å, so either may be a shelf and no true minimum.", "top_above_the_reactants_eV": {"rev-vdW-DF2": 0.66, "r²SCAN+rVV10": 0.63, "optB88-vdW": 0.75, "RPBE": 0.65, "range": "0.12 eV, 18% of their mean size (0.12 eV without RPBE)"}, "reaction_energy_eV": {"rev-vdW-DF2": -0.44, "r²SCAN+rVV10": -0.56, "optB88-vdW": -0.29, "RPBE": -0.56, "range": "0.27 eV, 58% of their mean size (0.27 eV without RPBE)", "signs": "agree"}, "rates": {"about": "By transition-state theory, at kT/h over the highest in free energy of the top and the two sides, with no tunnelling, diffusion or count of equivalent paths. Where two fragments meet, a constant is per site, and is to be multiplied by both coverages. The adsorbate's atoms vibrate harmonically on a rigid slab, with imaginary modes and those under 50 cm⁻¹ raised to that, which understates the entropy of what is loosely bound.", "°C": [200, 300, 400], "forward": {"rev-vdW-DF2_zero_point_change_to_the_top_eV": -0.06, "rev-vdW-DF2_prefactor_over_the_top_at_300_°C_per_s": "3.9e+12", "log10_rate_constant_per_s": {"rev-vdW-DF2": [6.2, 7.4, 8.2], "r²SCAN+rVV10": [6.5, 7.6, 8.4], "optB88-vdW": [5.2, 6.5, 7.5], "RPBE": [6.3, 7.4, 8.2], "range": [1.3, 1.1, 0.9], "range_without_RPBE": [1.3, 1.1, 0.9]}}, "backward": {"rev-vdW-DF2_zero_point_change_to_the_top_eV": 0.01, "rev-vdW-DF2_prefactor_over_the_top_at_300_°C_per_s": "4.8e+12", "log10_rate_constant_per_s": {"rev-vdW-DF2": [0.9, 3.0, 4.4], "r²SCAN+rVV10": [-0.1, 2.1, 3.7], "optB88-vdW": [1.5, 3.5, 4.8], "RPBE": [-0.3, 2.0, 3.6], "range": [1.8, 1.5, 1.2], "range_without_RPBE": [1.6, 1.4, 1.1]}}}, "in_rev-vdW-DF2": {"apart": {"BHOC(CF3)(CHC(CF3)(O))*": "B to 1 Ir; C to 1 Ir (×3); O to 1 Ir", "BH*": "B to 4 Ir", "hfac*": "O to 1 Ir (×2); C to 1 Ir (×2); C to 2 Ir"}, "along_the_path": {"before": {"eV_against_the_top_on_the_structures_mesh": -0.66, "parting_B1–O3_Å": 1.36, "bonded": "B to 1 Ir; C to 1 Ir (×3); O to 1 Ir"}, "top": {"eV_against_the_top_on_the_structures_mesh": 0.0, "parting_B1–O3_Å": 1.93, "bonded": "B to 2 Ir; O to 1 Ir (×2); C to 1 Ir (×2); C to 2 Ir"}, "after": {"eV_against_the_top_on_the_structures_mesh": -0.88, "parting_B1–O3_Å": 2.74, "bonded": "B to 4 Ir; O to 1 Ir (×2); C to 1 Ir (×2); C to 2 Ir"}}, "at_the_top": {"bonds_to_the_slab_Å": {"B1–Ir(s)": [2.05, 2.15], "O3–Ir(s)": [2.09], "C4–Ir(s)": [2.11], "C5–Ir(s)": [2.34, 2.4], "C7–Ir(s)": [2.14], "O8–Ir(s)": [2.01]}, "own_bonds_Å": {"B1–H2": 1.2, "O3–C4": 1.38, "C4–C5": 1.48, "C5–C7": 1.48, "C7–O8": 1.35, "C7–C9": 1.54, "C9–F10": 1.35, "C9–F11": 1.35, "C9–F12": 1.35, "C4–C13": 1.54, "C13–F14": 1.35, "C13–F15": 1.35, "C13–F16": 1.35}, "bader_charge_e": -0.66, "bader_charges_e": {"B1": 1.01, "O3": -0.96, "C4": 0.49, "C5": -0.13, "C7": 0.55, "O8": -0.93, "C9": 1.77, "F10": -0.61, "F11": -0.64, "F12": -0.63, "C13": 1.77, "F14": -0.63, "F15": -0.64, "F16": -0.61}, "work_function_eV": {"clean": 5.81, "with_it": 5.96}, "d_band_centre_of_the_bonded_atoms_when_clean_eV": -2.03, "largest_move_of_a_slab_atom_Å": 0.14, "wavenumbers_cm-1": "322i 52 58 59 66 70 76 122 164 198 224 228 255 298 303 319 377 391 404 466 477 506 516 548 565 576 599 611 671 691 748 759 781 827 915 973 990 1071 1088 1098 1102 1141 1159 1190 1198 1336 2598 3080", "structure_Å": "B1 0.00 0.00 1.57; H2 -0.04 -0.62 2.59; O3 1.41 1.21 2.08; C4 1.48 2.58 2.06; C5 2.81 3.22 2.00; H6 2.84 4.22 2.44; C7 4.11 2.52 2.05; O8 4.18 1.17 1.99; C9 5.06 3.05 3.14; F10 4.65 2.60 4.35; F11 5.08 4.40 3.19; F12 6.33 2.62 2.96; C13 0.56 3.17 3.14; F14 -0.73 2.78 2.98; F15 0.59 4.52 3.16; F16 0.96 2.74 4.36; Ir(s) 1.49 0.52 0.11; Ir(s) -1.24 0.60 0.04; Ir(s) 1.43 3.38 0.11; Ir(s) 4.27 3.37 0.10; Ir(s) 4.24 0.59 0.07"}}, "notes": ["Whatever has over nine atoms other than H is in a wider cell than the rest. Each energy is taken against its own cell's clean slab."], "run_times": ["a search for a fragment's poses with the learned potential PET-MAD (141 atoms): 1,354 s on 16 vCPUs (AMD EPYC).", "a search for a step's saddles with the learned potential PET-MAD (141 atoms): 972 s on 16 vCPUs (Intel Xeon).", "rev-vdW-DF2 search for a saddle and its ends in our DFT code, with the learned potential PET-MAD choosing the steps (141 atoms): 1,264 s on 16 vCPUs (AMD EPYC).", "rev-vdW-DF2 relaxation of a slab in our DFT code (125 atoms): 186 s on 16 vCPUs (Intel Xeon).", "a run of our DFT code that needed more memory, 2 runs (125 to 141 atoms): 404 to 450 s each on 16 vCPUs (AMD EPYC, Intel Xeon).", "rev-vdW-DF2 single point on a slab in our DFT code, with a search for lower electronic states, 2 runs (125 to 141 atoms): 421 to 863 s each on 32 vCPUs (AMD EPYC, Intel Xeon).", "r²SCAN+rVV10 single point on a slab in our DFT code, with a search for lower electronic states, 2 runs (125 to 141 atoms): 405 to 1,035 s each on 16 vCPUs (AMD EPYC, Intel Xeon).", "optB88-vdW single point on a slab in our DFT code, with a search for lower electronic states, 2 runs (125 to 141 atoms): 155 to 210 s each on 16 vCPUs (AMD EPYC).", "RPBE single point on a slab in our DFT code, with a search for lower electronic states, 2 runs (125 to 141 atoms): 210 to 231 s each on 16 vCPUs (Intel Xeon).", "rev-vdW-DF2 single point on a slab in our DFT code, with a search for lower electronic states (125 atoms): 291 s on 16 vCPUs (Intel Xeon).", "searches for saddles and their ends with a learned potential, and not DFT (141 atoms): 19 s on one shared H100.", "rev-vdW-DF2 force constants of an adsorbate by finite differences in our DFT code, 3 runs (141 atoms): 1,756 to 2,768 s each on 16 vCPUs (AMD EPYC, Intel Xeon)."]}